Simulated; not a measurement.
{"formula": "FeIrPt6", "space_group": "I4/mmm", "property": "magnetic moments under pressure", "method": {"name": "r²SCAN, from cells of slightly less and more volume with the shape and atoms relaxed, at 0 K", "program": "dft", "known_error": "In our tests of r²SCAN on three strongly magnetic metals, the net moment's fall with pressure was within 12% of the measured one in two of them, but three times too small in YFe₂, and in 29 crystals whose d ln m/d ln V was 1 or more, another meta-GGA found no magnetic order in half, and typically differed by a factor of two in the rest."}, "notes": ["The values leave out spin–orbit coupling.", "The remaining notes are on the crystal's structure and ground state.", "r²SCAN puts the magnetic metals Cr, Fe and Co too low in energy beside many of their compounds, so one that has been made can seem unstable, most of all where that element is among its competing phases.", "r²SCAN can give a metal moments that are too large, or that the real one lacks, and can choose the wrong order."], "structure": {"cell": {"a": 3.868, "c": 15.845}, "sites": [["Fe", "2a", 0, 0, 0], ["Ir", "2b", 0, 0, 0.5], ["Pt", "4e", 0, 0, 0.2536], ["Pt", "8g", 0, 0.5, 0.119]], "relaxed_in": "r²SCAN", "starting_structure": "a calculated one from the Alexandria database"}, "values": {"log_moment_slope_with_log_volume": 0.34, "hydrostatic_bulk_modulus_GPa": 268}, "ground_state": {"method": "r²SCAN", "program": "dft", "energy_above_hull_meV_per_atom": 25, "magnetic_order": "antiferromagnetic"}, "notes_on_the_results": {"notes": ["With 2% less and more volume (steps of 0.02 in ln V), and the shape and atoms relaxed, in the same magnetic order, the pressure changes by +5.65 and −5.08 GPa, which is a bulk modulus of 268 GPa. Each 1% of volume changes a by 0.31% and c by 0.37%.", "The integral of the spin density's size, which is 0.52 μB per atom, changes by −0.69% when squeezed and by +0.66% when stretched, so d ln m/d ln V is 0.34."]}, "run_times": {"this_property": ["r²SCAN relaxation in a fixed cell, 7 runs (16 atoms, 450 k-points, spin-polarised): from 49 s (3 steps) to 2.0 min (4 steps) on 16 vCPUs, summing to 10 min."]}}